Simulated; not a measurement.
{"material": "amorphous Si₀.₆Ga₀.₄O₁.₈ on monolayer MoS₂", "family": "amorphous insulators on monolayer channels", "design": {"channel": "MoS2", "host": "Si", "guest": "Ga", "share": 0.4, "nitrogen": 0}, "what": "one periodic stack of amorphous Si₀.₆Ga₀.₄O₁.₈ and monolayer MoS₂, with two interfaces", "formula": "Ga18Mo12H8O85S24Si27", "method": "A stack is periodic, with one perfect trigonal prismatic sheet of 12 formula units between the two faces of a film of the insulator. The film was melted and quenched alone by the learned potential PET-MAD, with every mass set to 25 u, and four hydrogens on each face, which extra anions balance (two H₂O in an oxide). Restraints kept it within 21 Å, the anions apart, and each hydrogen on an anion near its face. That potential, with D3's dispersion, laid the sheet on the film and set the stack's height. Then r²SCAN+rVV10 relaxed its atoms for up to about eight steps at Γ, and r²SCAN at one other k-point lined up the sheet and the film's middle by the potentials at their atoms. The insulator's edges are medians over 6 cells of the glass alone, which PET-MAD quenched and r²SCAN relaxed. They are from PBE0 with 1/ε∞ of exact exchange, in one snapshot of PET-MAD's zero-point and 300 K vibrations. The sheet is cut from the 2H crystal, as r²SCAN+rVV10 relaxes that. Its edges are the free sheet's in HSE06, each moved as spin–orbit coupling moves r²SCAN's. The code is our DFT code, but for the crystal, the spin–orbit shifts and the glass's ε∞, which are VASP's.", "check_against_measurements": {"summary": "This method failed its check, against 20 barriers for holes by photoemission on MoS₂ and WS₂ of one or more layers. A change of insulator was 1.31 eV off (root mean square), where 0.5 was allowed and predicting no change gives 1.28. The values were 1.0 eV off, and the worst, one each of TiO₂ and ZnO, 2.5 eV. Three changes of channel on silica were 0.95 eV off, against 0.57. Six conduction edges by internal photoemission were from 0.4 eV too low to 1.4 eV too high. These figures are from before hydrogen was tethered to the anions in the melt. The channel's gap, which the barrier for electrons subtracts, is unchecked, as are the density, the permittivity and the bonds.", "properties": {}}, "caveats": ["The barriers rest on the dipoles of the film's faces, which the potential and the assumed amount of hydrogen set, and the standard errors leave that out. The potential feels no long-range field, and nothing keeps a film unpolarised. So a stack's barriers are for the film's middle, between faces whose own can differ by 2 eV. An insulator that is grown on a sheet may meet it quite differently, and its screening of the sheet's gap isn't included.", "A stack has a gap if r²SCAN gives it over 0.3 eV at its one k-point. The others are averaged in, and the mean is unsound if they are the majority.", "By our own rule, a cell is partly crystallised if its cations' strongest Bragg peak is over half a perfect crystal's. Glassy ones have 0.15 to 0.4 of it, and some lie between.", "The hybrid's gaps of these glasses can miss those of real films by about 2 eV either way. Silica's is 9.9 eV against a measured 8.9 (Afanas'ev and Stesmans, 2000).", "The quick quench leaves defects in some films, such as molecules of water, or silicon with under four anions."], "against_photoemission": "This very pair wasn't compared. In the check's SiO₂ on monolayer MoS₂, the insulator's conduction edge over the channel's valence edge is 1.41 eV above one group's measured value. In the check's SiO₂ on multilayer MoS₂, the insulator's conduction edge over the channel's valence edge is 0.97 eV above one group's measured value. This design may miss by another amount.", "this_stack": {"electron_barrier_ev": 2.069, "hole_barrier_ev": 3.158, "r2scan_gap_at_one_k_point_ev": 2.124}, "mean_of_all_stacks": {"electron_barrier_ev": 1.469, "hole_barrier_ev": 3.758, "percent_with_a_gap": 100.0}, "partly_crystallised": false, "strongest_bragg_peak_of_the_cations": 0.186, "closest_pair_across_without_hydrogen": {"atoms": "S–O", "angstrom": 2.99}, "hydrogens_on_no_anion": 0, "oxygens_with_two_or_more_hydrogens": 1, "silicons_with_under_four_anions": 0, "quench_ps": 13.8, "structure_from_learned_potential": {"lattice_angstrom": [[11.0, 0.0, 0.0], [-5.5, 9.526, 0.0], [0.0, 0.0, 25.459]], "sites_fractional": [["Mo", 0.1542, 0.6777, 0.0704], ["S", 0.8199, 0.3428, 0.0108], ["S", 0.8205, 0.3441, 0.1328], ["Mo", 0.3221, 0.0099, 0.0706], ["S", 0.9869, 0.6756, 0.0091], ["S", 0.9877, 0.6767, 0.1314], ["Mo", 0.1541, 0.1775, 0.0705], ["S", 0.8207, 0.8438, 0.0093], ["S", 0.8207, 0.8425, 0.1316], ["Mo", 0.3217, 0.5114, 0.07], ["S", 0.9868, 0.1787, 0.0106], ["S", 0.988, 0.1774, 0.1323], ["Mo", 0.4881, 0.8438, 0.0705], ["S", 0.1529, 0.5105, 0.01], ["S", 0.1557, 0.5124, 0.1317], ["Mo", 0.4883, 0.3437, 0.0707], ["S", 0.155, 0.0102, 0.0097], ["S", 0.1531, 0.0087, 0.1307], ["Mo", 0.6546, 0.6766, 0.0704], ["S", 0.3213, 0.3429, 0.0094], ["S", 0.3213, 0.3461, 0.1308], ["Mo", 0.8205, 0.0099, 0.071], ["S", 0.489, 0.678, 0.0091], ["S", 0.4882, 0.6774, 0.1313], ["Mo", 0.6546, 0.1766, 0.0714], ["S", 0.3218, 0.844, 0.0094], ["S", 0.3211, 0.8431, 0.1315], ["Mo", 0.8209, 0.5098, 0.071], ["S", 0.4888, 0.1768, 0.0098], ["S", 0.4879, 0.177, 0.132], ["Mo", 0.9864, 0.8415, 0.0701], ["S", 0.6547, 0.5098, 0.0096], ["S", 0.6545, 0.5109, 0.1318], ["Mo", 0.9866, 0.3441, 0.0717], ["S", 0.6548, 0.0109, 0.0098], ["S", 0.6538, 0.0095, 0.1322], ["O", 0.6091, 0.2779, 0.8787], ["Ga", 0.0213, 0.303, 0.3046], ["O", 0.9957, 0.0093, 0.8091], ["O", 0.9705, 0.5313, 0.5462], ["Si", 0.926, 0.9499, 0.8659], ["O", 0.4567, 0.7021, 0.521], ["Si", 0.573, 0.3944, 0.856], ["Si", 0.0061, 0.1859, 0.6614], ["O", 0.2935, 0.731, 0.3349], ["O", 0.6973, 0.9929, 0.7818], ["Si", 0.2296, 0.3829, 0.5881], ["Si", 0.29, 0.1023, 0.7085], ["Si", 0.41, 0.7871, 0.4814], ["Si", 0.7611, 0.7887, 0.5611], ["O", 0.4413, 0.7344, 0.426], ["O", 0.012, 0.1279, 0.7192], ["O", 0.3817, 0.5137, 0.6001], ["Ga", 0.6593, 0.2944, 0.753], ["Si", 0.9374, 0.5551, 0.7023], ["O", 0.5164, 0.3692, 0.4083], ["Si", 0.4154, 0.3556, 0.3607], ["Si", 0.085, 0.6416, 0.8064], ["O", 0.5797, 0.937, 0.3067], ["O", 0.2509, 0.7461, 0.4914], ["O", 0.6088, 0.6231, 0.7024], ["Ga", 0.0776, 0.1043, 0.345], ["O", 0.7666, 0.2757, 0.8014], ["O", 0.6119, 0.2275, 0.4566], ["O", 0.4869, 0.3517, 0.3037], ["O", 0.8882, 0.2586, 0.5628], ["O", 0.4155, 0.9966, 0.6175], ["O", 0.8834, 0.3446, 0.8944], ["Si", 0.9396, 0.6335, 0.3023], ["Ga", 0.6878, 0.5657, 0.7479], ["Ga", 0.4149, 0.9137, 0.3275], ["O", 0.4064, 0.5752, 0.8096], ["O", 0.8323, 0.4769, 0.2794], ["Si", 0.0945, 0.1469, 0.7741], ["O", 0.6906, 0.0692, 0.4072], ["O", 0.1601, 0.0051, 0.6703], ["O", 0.6212, 0.1564, 0.706], ["Si", 0.8319, 0.6706, 0.4694], ["O", 0.3574, 0.0153, 0.7377], ["O", 0.7661, 0.4626, 0.7171], ["O", 0.7695, 0.5105, 0.4477], ["Ga", 0.7205, 0.0628, 0.7164], ["O", 0.7027, 0.5443, 0.8772], ["Si", 0.7417, 0.3166, 0.3024], ["O", 0.1501, 0.806, 0.5927], ["O", 0.6126, 0.2244, 0.2641], ["O", 0.9278, 0.8081, 0.8828], ["O", 0.3839, 0.7861, 0.7604], ["O", 0.0469, 0.7273, 0.2562], ["O", 0.3602, 0.7387, 0.6081], ["O", 0.2342, 0.7869, 0.6833], ["O", 0.9623, 0.6053, 0.8498], ["Ga", 0.5256, 0.1705, 0.6438], ["Si", 0.5634, 0.0686, 0.4376], ["Ga", 0.9177, 0.1047, 0.548], ["Ga", 0.0954, 0.7102, 0.5271], ["O", 0.5101, 0.9576, 0.4853], ["Si", 0.6574, 0.9516, 0.8418], ["O", 0.2779, 0.1948, 0.3624], ["O", 0.0784, 0.1776, 0.278], ["O", 0.7398, 0.6673, 0.5201], ["O", 0.6677, 0.2905, 0.6047], ["O", 0.2575, 0.3719, 0.4525], ["O", 0.3023, 0.197, 0.2308], ["Ga", 0.2679, 0.0503, 0.4081], ["O", 0.4199, 0.3633, 0.8721], ["Si", 0.4476, 0.6736, 0.5826], ["Ga", 0.7019, 0.7791, 0.6669], ["Si", 0.1525, 0.5899, 0.3436], ["O", 0.3916, 0.485, 0.3556], ["O", 0.1753, 0.391, 0.8995], ["O", 0.8288, 0.226, 0.3052], ["Ga", 0.0329, 0.8385, 0.6425], ["Ga", 0.2998, 0.404, 0.838], ["Si", 0.6608, 0.365, 0.4201], ["O", 0.2578, 0.1232, 0.4702], ["O", 0.0249, 0.2275, 0.3714], ["O", 0.4959, 0.8251, 0.8518], ["O", 0.8735, 0.2125, 0.6734], ["O", 0.9774, 0.0843, 0.6121], ["Si", 0.7349, 0.2455, 0.8628], ["Ga", 0.7343, 0.0302, 0.3439], ["O", 0.9953, 0.7565, 0.4835], ["O", 0.6971, 0.9346, 0.6692], ["Si", 0.3774, 0.7035, 0.8145], ["O", 0.9533, 0.7064, 0.6925], ["O", 0.4171, 0.0163, 0.3983], ["O", 0.8155, 0.6912, 0.7922], ["O", 0.0716, 0.9462, 0.3766], ["O", 0.1501, 0.3285, 0.6439], ["O", 0.325, 0.9939, 0.2955], ["O", 0.6802, 0.0844, 0.8778], ["Ga", 0.0668, 0.3254, 0.4328], ["O", 0.0404, 0.1688, 0.4885], ["O", 0.119, 0.4846, 0.2936], ["O", 0.8131, 0.7624, 0.4219], ["O", 0.1344, 0.2862, 0.8074], ["O", 0.1584, 0.8011, 0.7842], ["O", 0.8631, 0.958, 0.3457], ["Si", 0.2853, 0.8488, 0.7418], ["Ga", 0.3467, 0.5522, 0.4123], ["O", 0.9572, 0.3683, 0.4689], ["O", 0.9667, 0.4861, 0.6526], ["Si", 0.9922, 0.4046, 0.5299], ["O", 0.6147, 0.7351, 0.5967], ["O", 0.7964, 0.9276, 0.5298], ["Ga", 0.8322, 0.3198, 0.6262], ["O", 0.1642, 0.5092, 0.3963], ["O", 0.5823, 0.3932, 0.7899], ["O", 0.2121, 0.6312, 0.8355], ["Ga", 0.427, 0.1642, 0.2667], ["O", 0.2424, 0.1604, 0.7583], ["O", 0.4206, 0.2304, 0.6789], ["O", 0.2561, 0.2727, 0.5529], ["O", 0.0198, 0.6149, 0.3527], ["O", 0.71, 0.3361, 0.3634], ["O", 0.8559, 0.8004, 0.6137], ["O", 0.7616, 0.9029, 0.867], ["O", 0.149, 0.4359, 0.5481], ["O", 0.861, 0.716, 0.3252], ["Si", 0.8941, 0.8351, 0.369], ["Si", 0.2984, 0.8389, 0.6249], ["Si", 0.8488, 0.6626, 0.8504], ["O", 0.0196, 0.5447, 0.7547], ["Si", 0.212, 0.2315, 0.4922], ["O", 0.0164, 0.0647, 0.911], ["H", 0.5096, 0.4283, 0.2799], ["H", 0.1319, 0.8124, 0.2665], ["H", 0.2526, 0.1237, 0.205], ["H", 0.1658, 0.2017, 0.2573], ["H", 0.9166, 0.4433, 0.8871], ["H", 0.0843, 0.3772, 0.8877], ["H", 0.2032, 0.4531, 0.9297], ["H", 0.0664, 0.1624, 0.9014]]}, "structure_after_r2scan": {"lattice_angstrom": [[11.0, 0.0, 0.0], [-5.5, 9.526, 0.0], [0.0, 0.0, 25.459]], "sites_fractional": [["Mo", 0.1297, 0.6785, 0.0738], ["S", 0.7958, 0.3442, 0.0131], ["S", 0.7968, 0.3445, 0.1358], ["Mo", 0.2971, 0.0108, 0.0741], ["S", 0.9622, 0.6768, 0.0122], ["S", 0.9626, 0.6776, 0.1349], ["Mo", 0.1298, 0.1782, 0.0738], ["S", 0.7964, 0.8444, 0.0122], ["S", 0.7965, 0.8441, 0.135], ["Mo", 0.2968, 0.5118, 0.0734], ["S", 0.9629, 0.1791, 0.0128], ["S", 0.9633, 0.178, 0.1355], ["Mo", 0.4635, 0.8446, 0.0739], ["S", 0.1289, 0.5114, 0.0126], ["S", 0.1305, 0.5122, 0.1351], ["Mo", 0.4633, 0.3444, 0.0743], ["S", 0.1309, 0.011, 0.0127], ["S", 0.1285, 0.0098, 0.1345], ["Mo", 0.6299, 0.6777, 0.0738], ["S", 0.2972, 0.3438, 0.0125], ["S", 0.2963, 0.3466, 0.1347], ["Mo", 0.7968, 0.0111, 0.0739], ["S", 0.464, 0.6785, 0.0121], ["S", 0.4631, 0.6776, 0.135], ["Mo", 0.6306, 0.1774, 0.0743], ["S", 0.297, 0.8451, 0.0125], ["S", 0.2966, 0.844, 0.1355], ["Mo", 0.7962, 0.5108, 0.0742], ["S", 0.4638, 0.1777, 0.0129], ["S", 0.4649, 0.1775, 0.1353], ["Mo", 0.9624, 0.8434, 0.0734], ["S", 0.6295, 0.5104, 0.0127], ["S", 0.6296, 0.5113, 0.1356], ["Mo", 0.9628, 0.3447, 0.0742], ["S", 0.6302, 0.0112, 0.0125], ["S", 0.6303, 0.0104, 0.1355], ["O", 0.6155, 0.277, 0.8781], ["Ga", 0.0285, 0.3032, 0.3038], ["O", 0.0024, 0.0093, 0.8091], ["O", 0.9772, 0.5312, 0.5454], ["Si", 0.9298, 0.9499, 0.8657], ["O", 0.4627, 0.6996, 0.5191], ["Si", 0.5807, 0.3946, 0.8558], ["Si", 0.0135, 0.1858, 0.6611], ["O", 0.2979, 0.7324, 0.3349], ["O", 0.7008, 0.994, 0.7809], ["Si", 0.2363, 0.3831, 0.5872], ["Si", 0.2963, 0.1016, 0.708], ["Si", 0.4166, 0.786, 0.4797], ["Si", 0.768, 0.7884, 0.5598], ["O", 0.4474, 0.7335, 0.4242], ["O", 0.0198, 0.1292, 0.719], ["O", 0.3883, 0.5146, 0.5989], ["Ga", 0.6702, 0.295, 0.7539], ["Si", 0.9442, 0.5547, 0.7013], ["O", 0.523, 0.3669, 0.4058], ["Si", 0.4215, 0.3549, 0.3588], ["Si", 0.0912, 0.6425, 0.8054], ["O", 0.5853, 0.9344, 0.305], ["O", 0.2573, 0.7452, 0.4895], ["O", 0.6186, 0.6209, 0.7], ["Ga", 0.0839, 0.104, 0.3438], ["O", 0.779, 0.2796, 0.8022], ["O", 0.6189, 0.2269, 0.4555], ["O", 0.4913, 0.3532, 0.301], ["O", 0.8954, 0.2581, 0.5623], ["O", 0.4234, 0.9985, 0.6169], ["O", 0.8891, 0.3436, 0.8965], ["Si", 0.9465, 0.6321, 0.3018], ["Ga", 0.6952, 0.565, 0.7475], ["Ga", 0.4212, 0.9136, 0.3257], ["O", 0.4123, 0.5746, 0.8085], ["O", 0.8389, 0.4758, 0.2787], ["Si", 0.1018, 0.1466, 0.7742], ["O", 0.6951, 0.0679, 0.4051], ["O", 0.1654, 0.0042, 0.6701], ["O", 0.6299, 0.1586, 0.7057], ["Si", 0.8385, 0.6706, 0.468], ["O", 0.3652, 0.0148, 0.7363], ["O", 0.7736, 0.4616, 0.7166], ["O", 0.7756, 0.5106, 0.446], ["Ga", 0.7268, 0.0621, 0.7154], ["O", 0.7102, 0.5443, 0.8771], ["Si", 0.7483, 0.3155, 0.3015], ["O", 0.1582, 0.8074, 0.591], ["O", 0.6173, 0.2218, 0.2643], ["O", 0.9336, 0.8092, 0.8826], ["O", 0.3887, 0.7836, 0.7589], ["O", 0.0558, 0.7235, 0.2558], ["O", 0.3687, 0.7413, 0.6058], ["O", 0.241, 0.7867, 0.6816], ["O", 0.969, 0.6066, 0.8488], ["Ga", 0.5326, 0.1724, 0.6438], ["Si", 0.5689, 0.0678, 0.4362], ["Ga", 0.925, 0.1046, 0.5479], ["Ga", 0.1026, 0.7095, 0.5259], ["O", 0.5165, 0.9564, 0.4839], ["Si", 0.6619, 0.951, 0.8409], ["O", 0.2841, 0.194, 0.3608], ["O", 0.0847, 0.1782, 0.2773], ["O", 0.7458, 0.667, 0.5186], ["O", 0.6748, 0.2907, 0.6041], ["O", 0.2643, 0.3713, 0.4521], ["O", 0.301, 0.1932, 0.2311], ["Ga", 0.273, 0.0489, 0.4064], ["O", 0.4273, 0.3641, 0.8715], ["Si", 0.4551, 0.6743, 0.5809], ["Ga", 0.7116, 0.7784, 0.6656], ["Si", 0.1585, 0.5899, 0.3438], ["O", 0.3957, 0.4832, 0.3549], ["O", 0.1858, 0.3982, 0.8995], ["O", 0.8354, 0.2248, 0.3045], ["Ga", 0.0408, 0.8384, 0.6413], ["Ga", 0.3067, 0.4045, 0.8381], ["Si", 0.6675, 0.364, 0.4188], ["O", 0.2634, 0.1227, 0.4683], ["O", 0.0334, 0.228, 0.3707], ["O", 0.4999, 0.8253, 0.8507], ["O", 0.8798, 0.2108, 0.6724], ["O", 0.9848, 0.0834, 0.6117], ["Si", 0.7428, 0.2458, 0.8634], ["Ga", 0.7406, 0.0295, 0.3419], ["O", 0.0018, 0.7559, 0.4825], ["O", 0.703, 0.9319, 0.6689], ["Si", 0.3828, 0.7028, 0.8134], ["O", 0.9596, 0.7058, 0.6909], ["O", 0.4231, 0.0164, 0.397], ["O", 0.8214, 0.6917, 0.7918], ["O", 0.0778, 0.9454, 0.3752], ["O", 0.1565, 0.3285, 0.6429], ["O", 0.3319, 0.9947, 0.294], ["O", 0.6871, 0.0838, 0.8773], ["Ga", 0.0729, 0.3241, 0.4324], ["O", 0.0468, 0.1683, 0.4878], ["O", 0.1253, 0.485, 0.2938], ["O", 0.8197, 0.7622, 0.4205], ["O", 0.1415, 0.2859, 0.8075], ["O", 0.1647, 0.8017, 0.7826], ["O", 0.869, 0.9576, 0.3445], ["Si", 0.2916, 0.848, 0.7404], ["Ga", 0.3526, 0.5503, 0.4121], ["O", 0.9623, 0.3667, 0.4682], ["O", 0.9744, 0.4852, 0.6519], ["Si", 0.9983, 0.4039, 0.5291], ["O", 0.6218, 0.7359, 0.5952], ["O", 0.804, 0.928, 0.5286], ["Ga", 0.8388, 0.3195, 0.6258], ["O", 0.1706, 0.5091, 0.3964], ["O", 0.591, 0.3937, 0.7897], ["O", 0.2179, 0.6315, 0.8345], ["Ga", 0.4322, 0.1643, 0.2643], ["O", 0.249, 0.1584, 0.7582], ["O", 0.4252, 0.2303, 0.6781], ["O", 0.2623, 0.2721, 0.5522], ["O", 0.0245, 0.6131, 0.3528], ["O", 0.718, 0.3348, 0.3626], ["O", 0.8641, 0.8006, 0.612], ["O", 0.7645, 0.899, 0.8647], ["O", 0.1557, 0.4358, 0.5469], ["O", 0.8687, 0.7163, 0.3236], ["Si", 0.9005, 0.8349, 0.3675], ["Si", 0.3062, 0.8406, 0.6235], ["Si", 0.8555, 0.6638, 0.85], ["O", 0.027, 0.5456, 0.7536], ["Si", 0.2183, 0.2307, 0.4914], ["O", 0.0131, 0.0656, 0.9113], ["H", 0.5078, 0.4279, 0.277], ["H", 0.1403, 0.8097, 0.2655], ["H", 0.2477, 0.1182, 0.2062], ["H", 0.1721, 0.2006, 0.2563], ["H", 0.9226, 0.4426, 0.8899], ["H", 0.093, 0.3813, 0.8886], ["H", 0.2164, 0.4668, 0.9276], ["H", 0.0672, 0.1632, 0.9019]]}, "definitions": "The barrier for holes is the channel's valence edge less the insulator's, and that for electrons is the insulator's conduction edge less the channel's. By our own rule, the glass's valence edge passes over one filled level for every 20 anions, which in oxides usually puts it 0.2 to 0.7 eV under the highest, and with nitrogen can put it further. Its conduction edge passes over up to as many empty levels that are spread over fewer than ten atoms.", "run_times": ["r²SCAN and HSE06 on the channel in our DFT code, 2 runs (3 to 12 atoms): 8 to 30 s each on 16 vCPUs (AMD EPYC, Intel Xeon).", "melt, quench and vibrations of the glass with PET-MAD, 6 runs (112 atoms): 2,393 to 4,398 s each on 4 vCPUs (AMD EPYC).", "r²SCAN relaxation of the glass in our DFT code, 6 runs (112 atoms): 117 to 2,294 s each on 16 vCPUs (AMD EPYC, Intel Xeon).", "levels of the glass in our DFT code, once with HSE06 and twice with dielectric-dependent PBE0, 6 runs (112 atoms): 257 to 358 s each on 16 vCPUs (AMD EPYC).", "melt and quench of the film with PET-MAD, 16 runs (138 atoms): 972 to 2,376 s each on 4 vCPUs (AMD EPYC, Intel Xeon).", "relaxation of the sheet on the film with PET-MAD and D3, 16 runs (174 atoms): 334 to 1,632 s each on 4 vCPUs (AMD EPYC, Intel Xeon).", "r²SCAN+rVV10 relaxation of the stack in our DFT code, 16 runs (174 atoms): 50 to 188 s each on 16 vCPUs (AMD EPYC, Intel Xeon)."]}